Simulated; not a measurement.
{"formula": "Al2TiO5", "space_group": "Cmcm", "property": "core-level shift in X-ray photoemission", "of": {"line": "Ti 2p", "reference": "titanium, in space group 194"}, "method": {"name": "r²SCAN without spin–orbit coupling, with a core electron taken out of one atom in a supercell of 80 atoms, and the valence electrons relaxed (ΔSCF). Our own script subtracts the reference crystal's result", "program": "VASP 6.6.1, with our DFT code and pydefect 0.10.1 for a charged supercell's images", "known_error": "In our tests on 16 lines of oxides with a gap, 11 shifts were 0.4 to 1.5 eV above the measured ones, by 1.1 on average, and the others, which were Ti's and those of the narrow-gap Bi₂O₂Se, were up to 0.8 below them."}, "notes": ["The hole leaves the supercell charged. The screening part includes a correction of +0.57 eV for its periodic images, with the electrons' permittivity of 3.7 to 4.1 that our DFT code gives in r²SCAN.", "Counted from the valence band's top, as the known error's measurements of such crystals are too, a shift tells as much of that top as of the atom's charge. Counted from the Fermi level, as most spectra are, the line would lie higher by up to that top's real distance from the conduction band. The top is r²SCAN's, whose error differs between kinds of state, so a small shift between two crystals with unlike tops may be the functional's.", "A positive shift is a higher binding energy than the reference's. The initial-state part is from the level's depth in the ground state, and the screening part is positive where the hole is screened less well than in the reference. Satellites, vibrations and surfaces are left out.", "The level's depth is from the crystal's own cell, and the screening part from two runs of the supercell with the same settings, with the hole and without. There the hole's atom is a species of its own, and the others may have softer PAW files.", "The reference was calculated at its measured structure.", "The remaining notes are on the crystal's structure and ground state.", "In a wide-gap oxide of Ti, V, Nb, Ta, Mo or W, the gap in r²SCAN is typically 0 to 15% below the measured edge of absorption, by our tests."], "values": {"binding_energy_from_the_valence_band_top_eV": 455.53, "binding_energy_shift_eV": 1.73, "initial_state_part_eV": -0.4, "screening_part_eV": 2.13, "counted_from": "the valence band's top", "reference_counted_from": "the Fermi level"}, "structure": {"cell": {"a": 3.592, "b": 9.347, "c": 9.671}, "sites": [["Al", "8f", 0, 0.1405, 0.0557], ["Ti", "4c", 0, 0.8159, 0.25], ["O", "4c", 0, 0.2359, 0.25], ["O", "8f", 0, 0.0445, 0.617], ["O", "8f", 0, 0.3125, 0.5665]], "relaxed_in": "r²SCAN", "starting_structure": "a calculated one from the Materials Project"}, "ground_state": {"method": "r²SCAN", "program": "our DFT code", "energy_above_hull_meV_per_atom": 23, "magnetic_order": "none"}, "run_times": {"this_property": ["Our DFT code, r²SCAN DFPT permittivity and Born charges with their ground state (16 atoms, 80 k-points, further k-points of its own for the field's response): 9 s on 16 vCPUs (AMD EPYC).", "pydefect, image-charge correction: 1 s on 4 vCPUs (Intel Xeon).", "Its runs, timed or not, include those on its reference."]}}